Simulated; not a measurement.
{"formula": "Ba3Ti3O6(BO3)2", "space_group": "P-62m", "property": "vacancy", "of": {"defect": "Ti vacancy", "charge": 0}, "method": {"name": "r²SCAN supercell, relaxed in a fixed cell", "program": "dft", "known_error": "In 25 pure metals the vacancy's energy was 0.3 eV from the measured one on average and up to 1.1 eV off, and five vacancies other than O's in compounds with a gap were 0.2 to 1.1 eV too low; no alloy or metallic compound was checked, and of magnetic compounds only two oxides, whose O vacancies were 0.3 and 0.9 eV too high."}, "notes": ["It is in a supercell of 120 atoms that repeats every 11.6 Å.", "In the compound the chemical potential of Ti is at most its element's, and wherever it is lower, the vacancy costs less by as much.", "Only the neutral defect was calculated, though in a crystal with a gap a charged one may cost less.", "The remaining notes are on the crystal's structure and ground state.", "The gap in r²SCAN is typically 20 to 30% too narrow, by our tests."], "caution": "Some of these results are doubtful; see the notes after them.", "values": {"formation_energy_with_its_atom_put_in_its_element_eV": 13.29, "element_as": "ω-Ti (space group P6/mmm, lower in r²SCAN than its usual form)", "change_of_net_moment_muB": 0.0}, "structure": {"cell": {"a": 8.8, "c": 3.814}, "sites": [["Ba", "3f", 0.4041, 0, 0], ["Ti", "3g", 0.7657, 0, 0.5], ["B", "2d", "1/3", "2/3", 0.5], ["O", "3f", 0.7363, 0, 0], ["O", "3g", 0.1855, 0, 0.5], ["O", "6k", 0.1858, 0.6813, 0.5]], "relaxed_in": "r²SCAN", "starting_structure": "a measured one from the Crystallography Open Database"}, "ground_state": {"method": "r²SCAN", "program": "dft", "energy_above_hull_meV_per_atom": 14, "magnetic_order": "none"}, "notes_on_the_results": {"notes": ["Those differ slightly, which adds to the error of any difference between the runs, and can by itself fail a check.", "With no atom moved, it would take 18.99 eV in a run without spin, and perhaps far less with spin.", "Relaxing moves the nearest atoms: 6 O by between 0.36 Å inwards and 0.23 Å outwards. That counts only the distance from the site, and the whole move is up to 1.68 Å. The distances that shorten by 0.4 Å or more, to under 3.6 Å, are 2 O–O from 2.81 to 1.43 Å, 2 O–Ti from 4.25 to 2.93 Å, 1 O–O from 2.83 to 2.33 Å, 1 O–O from 4.39 to 2.88 Å and 2 O–O from 4.02 to 3.12 Å.", "The crystal's gap in r²SCAN is 2.64 eV, and the vacancy leaves 2.0 electrons in it, about 0.4 eV above the valence band.", "The vacancy is set against the supercell relaxed without it, which lies 0.13 eV under the undistorted crystal. A learned potential (PET-OMat) gave DFT its first guess. It finds the crystal itself ready to distort, as DFT does, so it didn't look for other minima, and one may be lower. Nine further starting structures for DFT had a new bond or two between the vacancy's anions, or one anion moved into the empty site. One of the first kind gave the lowest form. Its lead over the other forms may include the crystal's own gain. Also relaxed: the same site from a starting structure with an anion in the empty site, 0.56 eV higher (its largest move is O's 1.74 Å, its shortest new contact is O–O at 1.42 Å and its highest filled level lies about 0.8 eV above the valence band); the same site from a starting structure with bonded anions, 1.00 eV higher (its largest move is O's 1.51 Å and its shortest new contact is O–O at 1.40 Å); the same site from a starting structure with bonded anions, 1.08 eV higher (its largest move is O's 2.25 Å and its shortest new contact is O–O at 1.50 Å); the same site from a starting structure with bonded anions, 1.23 eV higher; the same site from a starting structure with bonded anions, 1.42 eV higher; the same site from a starting structure with an anion in the empty site, 2.09 eV higher; the same site from a starting structure with bonded anions, 2.24 eV higher; the same site from its first guess, 3.04 eV higher; the same site from the undistorted crystal, 3.25 eV higher."]}, "run_times": {"this_property": ["The learned potential PET-OMat, relaxations of a supercell with a vacancy (119 atoms, 1 defect position): 5.6 min on 16 vCPUs (AMD EPYC).", "r²SCAN relaxation in a fixed cell, 14 runs (4 k-points): from 27 s (120 atoms, 7 steps) to 3.7 min (119 atoms, 22 steps) on 16 vCPUs, summing to 27 min.", "r²SCAN single point, 27 runs: from 18 s (119 atoms, 4 k-points) to 2.7 min (119 atoms, 3×3×3 k-mesh) on 16 vCPUs, summing to 24 min.", "r²SCAN single point, 2 runs (20 atoms): 9 s (24 k-points) and 32 s (162 k-points) on 4 vCPUs (Intel Xeon).", "r²SCAN single point (119 atoms, 4 k-points, spin-polarised): 2.7 min on 16 vCPUs (Intel Xeon).", "Together these used 16 vCPU-hours.", "Its runs, timed or not, include those on the perfect crystal, but not any shared ones behind its element's energy."]}}